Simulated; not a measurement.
{"formula": "MgHf3Pd12", "space_group": "P4/mmm", "property": "Bader charges", "method": {"name": "r²SCAN, with Bader's analysis of the density", "program": "our DFT code", "known_error": "In our tests on over 100 crystals, our DFT code's and VASP's mean charges of an element differed by 0.01 e in the median, and by about 0.3 e at most, in perchlorates, where our DFT code's match a calculation with all the electrons."}, "notes": ["Sites are numbered by element in the order of the structure's list, and are given only where an element's atoms differ by 0.05 e or more.", "A Bader charge is not an oxidation state: in a salt it's usually smaller, and in an alloy it also counts how the atoms share the space.", "Our own script averages the atoms' charges, and gives any maximum of the density on a bond between two like atoms of a non-metal or metalloid to those atoms.", "Electrons between the atoms, as in an electride, count as an atom's unless the density has a maximum there.", "The values leave out spin–orbit coupling."], "values": {"mean_charges_e": {"Mg": 1.6, "Hf": 1.84, "Pd": -0.59}, "charges_of_unlike_sites_e": {"Pd1": -0.63, "Pd2": -0.6, "Pd3": -0.58, "Pd4": -0.6, "Pd5": -0.58}, "mean_basin_volumes_Å3": {"Mg": 5.6, "Hf": 12.4, "Pd": 17.3}}, "structure": {"cell": {"a": 3.973, "c": 15.878}, "sites": [["Mg", "1a", 0, 0, 0], ["Hf", "1b", 0, 0, 0.5], ["Hf", "2g", 0, 0, 0.2444], ["Pd", "1c", 0.5, 0.5, 0], ["Pd", "1d", 0.5, 0.5, 0.5], ["Pd", "2h", 0.5, 0.5, 0.2512], ["Pd", "4i", 0, 0.5, 0.1261], ["Pd", "4i", 0, 0.5, 0.3754]], "relaxed_in": "r²SCAN", "starting_structure": "a calculated one from the Alexandria database"}, "ground_state": {"method": "r²SCAN", "program": "our DFT code", "energy_above_hull_meV_per_atom": 0, "magnetic_order": "none"}, "run_times": {"this_property": ["Our DFT code, r²SCAN single point with Bader charges (16 atoms, 864 k-points): 34 s on 16 vCPUs (Intel Xeon)."]}}